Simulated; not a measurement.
{"formula": "V4Rh5As5", "space_group": "I-4", "property": "refractive index and optical absorption", "method": {"name": "r²SCAN by independent particles, moved to HSE06's gap, without excitons, local fields, phonons or spin–orbit coupling", "program": "dft", "known_error": "In our tests on 54 crystals with direct gaps over 1.2 eV, it missed the refractive index measured below the gap by 3% on average, while Abbe numbers were about a quarter too high, and absorption near the edge was often only half the measured."}, "notes": ["The onsets share the error of HSE06's gap. In our tests on 13 compounds of Ru, Rh or Os without moments, to which it gave under 2.3 eV, HSE06's gap was always wider than the measured one, by 0.35 eV on average.", "Coordinates of k are in the reciprocal axes of the conventional cell."], "structure": {"cell": {"a": 9.044, "c": 5.782}, "sites": [["V", "8g", 0.0992, 0.2004, 0.2532], ["Rh", "2a", 0, 0, 0], ["Rh", "8g", 0.107, 0.7125, 0.4814], ["As", "2c", 0, 0.5, 0.25], ["As", "8g", 0.091, 0.2112, 0.7567]], "relaxed_in": "r²SCAN", "starting_structure": "a calculated one from the Open Quantum Materials Database"}, "values": {"refractive_index_at_long_wavelengths": 4.47, "electronic_permittivity": 20.0, "refractive_index_at_589_nm": 6.12, "refractive_index_at_589_nm_by_polarisation": {"across c": 5.98, "along c": 6.41}, "birefringence_at_long_wavelengths": 0.015, "birefringence_at_589_nm": 0.43, "abbe_number": null, "onset_of_direct_absorption_at_1_per_μm_eV": 1.63, "onset_above_band_gap_eV": 0.3, "onset_of_direct_absorption_at_10_per_μm_eV": 1.75, "direct_absorption_at_589_nm_per_μm": 33, "efficiency_of_an_ideal_solar_cell_0.5_μm_thick_by_direct_absorption_percent": 23.7}, "ground_state": {"method": "r²SCAN", "program": "dft", "energy_above_hull_meV_per_atom": 79, "magnetic_order": "none"}, "notes_on_the_results": {"notes": ["Every transition is moved up by 0.67 eV, which makes the least direct gap 1.56 eV, as in HSE06. The band gap in HSE06 is 1.34 eV, and without phonons nothing is absorbed between the two.", "The transition across r²SCAN's least direct gap, at the zone-boundary point k = (0.5, 0.5, 0), is forbidden or nearly so: its Kane energy 2|p|²/m is under 0.01 eV. The first transition at that point whose mean Kane energy is 1 eV or more lies 1.64 eV higher.", "The polarisations' onsets lie close together: their spread, from where one reaches 1 per μm to where all do, is 0.02 eV.", "Up to 9 eV, the mean ε₂, smoothed by 0.1 eV, has peaks of 30 at 2.5 eV and 7.9 at 6.9 eV.", "Light of 589 nm lies above the direct gap, so the index there is the real part of a complex one, which we haven't tested and which can change fast with the wavelength. The mean index doesn't rise from 656 nm to 486, where it is 6.08 and 5.38, so it has no Abbe number.", "Sunlight (AM1.5G) offers 35.1 mA/cm² above the band gap of 1.34 eV, of which a film 500 nm thick on a mirror, with no reflection at its front, absorbs 24.9 by direct transitions. With only the radiative loss of a perfect absorber with that gap, a film's efficiency would be 23.7%.", "The remaining notes are on the crystal's structure and ground state.", "At its size, the gap in r²SCAN is typically 20 to 40% too narrow, by our tests, and can be under half the real one."]}, "run_times": {"this_property": ["HSE06 single point with band energies (14 atoms, 81 k-points, bands at 5 k-points): 32 s on 16 vCPUs (AMD EPYC).", "r²SCAN single point with independent-particle optics (14 atoms, 160 k-points, 80-point k-mesh for the optics, 200 bands, k·p interpolation between the k-points): 2.0 min on 4 vCPUs (Intel Xeon).", "r²SCAN single point with independent-particle optics (14 atoms, 160 k-points, 1 k-point for the optics, 65 empty bands): 64 s on 4 vCPUs (Intel Xeon).", "Together these used 21 vCPU-minutes."]}}